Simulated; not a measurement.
{"material": "amorphous SiO₂/largely crystalline HfO₂ with an oxide layer of 75% Te and 25% Dy", "family": "dipole layers between amorphous silica and largely crystalline hafnia", "design": {"dopant": "Te", "codopant": "Dy", "share": 25}, "added_cations_1e14_per_cm2": {"Dy": 1.81, "Te": 5.44}, "method": "Learned potentials made this structure. NEP89 quenched the two films, and PET-MAD relaxed them, and then, with every mass set to 25 u, melted the middle of the stack at 5000 K, held it at 3200 K for 4.5 ps, cooled it to 1400 K in 9 ps and then to 100 K, and relaxed it. r²SCAN in our DFT code at 500 eV (PAW, Γ point, dipole correction) then relaxed it for up to 12 steps, towards 0.12 eV/Å. Atoms tagged 0 stayed where the potentials put them, and those tagged 2 moved as one body. The undoped stacks' and crystalline oxides' values were calculated beforehand in our DFT code, with the same PAW files. A threshold shift is the vacuum step of a blank, which is the same stack with a layer of HfO₂, less this stack's. The learned potential is poor for open 4f shells, so it melted Y in place of Dy, and only the DFT relaxation tells the two apart. There Dy is trivalent, with its 4f electrons held in the core, so their levels are left out of the gap.", "check_against_measurements": "This method missed its check: for six elements, differences between mean shifts were 0.32 V off, where 0.25 was allowed and predicting no change gives 0.44. That supports a large change's direction, and not its size. The other quantities are unchecked. Measured with Dy alone, in other stacks: about −0.25 V from a 1 nm cap, of which an unknown share reached the interface (Van Elshocht et al., Journal of Vacuum Science and Technology B 27, 209, 2009). No measured shift was compared for Te.", "limits": "There is no silicon channel, gate metal or fixed charge, and the layer was put at the interface by hand. The potentials have no explicit long-range electrostatics. PET-MAD's energies favour large dipoles more than r²SCAN's do, so it probably exaggerates differences between layers. The slab's free faces can set its gap. The melt's height is fixed by an assumed volume for each oxide, which the added thickness mostly repeats.", "note": "This is one small glass. Its step scatters from glass to glass by 0.6 to 1.2 V, depending on the layer, so only the mean of many is a prediction. A state's shares are as our DFT code divides it among the atoms, and another division would give other shares.", "caution": "Some of these results are doubtful; see the notes after them.", "zero_of_the_shifts": "The blank only adds HfO₂ to HfO₂, which should shift nothing, yet its vacuum step lies 0.26 ± 0.05 V from that of the stack with no layer, for an unknown cause. So the zero of these shifts is unsure by about that much, and those from the blank were mostly more negative than the measured ones.", "threshold_shift_of_all_cells_V": {"mean": -0.775, "standard_error": 0.076, "cells": 127, "mean_from_the_stack_with_no_layer": -0.503}, "r2SCAN": {"vacuum_step_hafnia_less_silica_eV": -0.736, "slab_gap_eV": 2.731, "highest_filled_state_shares": {"O": 0.95, "Si": 0.0, "Hf": 0.05, "Te": 0.0, "Dy": 0.0}, "lowest_empty_state_shares": {"O": 0.44, "Si": 0.02, "Hf": 0.0, "Te": 0.55, "Dy": 0.0}, "threshold_shift_V": -1.122, "largest_force_left_eV_per_angstrom": 0.109, "dopants": {"Dy": {"effective_coordination_number": 4.65, "oxygen_bond_angstrom": 2.234, "share_of_its_oxygens_on_Si": 0.5, "share_of_its_oxygens_on_Hf": 0.3}, "Te": {"effective_coordination_number": 3.13, "oxygen_bond_angstrom": 1.916, "share_of_its_oxygens_on_Si": 0.31, "share_of_its_oxygens_on_Hf": 0.31}}, "Si_O_Si_bridges": 42, "oxygens_on_one_Si": 12, "O_O_bonds": 0}, "structure_from_the_learned_potentials": {"cell_angstrom": [10.5, 10.5, 30.0], "elements": "O O Si O Si O O O O O Si Si O O O O O O O Si O O Si O O O O O Si O O O O Si O Si O Si O O Si O O O Si O O O Si O Si Si Si Si Si O O O O O O O O O Si Si Si Si O Si O Si Hf O O O Hf Hf O O O O O O Hf Hf O O O O O O O O O O O O O O O Hf Hf O O Hf Hf O O Hf Hf O O O Hf O O Hf Hf Hf O Hf O O O O O Hf O O Hf Hf O Hf O O O O Hf Hf O O Hf Hf O O Te Te O Te O Te O O O Te Te O O O O Dy Dy O O O O", "tags": "00010011011110000011101100110101000001010110010010111111110011111000000011221221212122212111122122222211211112222122112211212112221121111212111211111111111111111111111", "positions_angstrom": [[3.497, 2.172, 6.373], [4.709, 10.22, 8.7], [0.591, 2.062, 8.735], [7.503, 2.567, 9.558], [2.102, 1.363, 6.383], [1.678, 7.81, 5.275], [0.435, 2.142, 10.374], [3.335, 3.831, 11.895], [9.574, 1.588, 8.391], [8.518, 0.283, 10.558], [6.918, 4.037, 9.865], [9.331, 5.295, 11.53], [5.664, 3.882, 10.858], [1.025, 2.388, 5.718], [9.637, 4.157, 6.466], [4.038, 8.484, 5.927], [7.383, 0.137, 8.342], [5.687, 0.768, 6.533], [4.563, 8.49, 10.824], [4.641, 4.788, 11.733], [10.147, 6.157, 10.428], [10.448, 8.305, 9.008], [4.567, 1.033, 9.702], [8.003, 4.846, 10.737], [1.365, 6.654, 7.656], [8.922, 6.267, 8.087], [8.313, 8.081, 10.137], [2.298, 7.705, 9.919], [2.509, 8.99, 6.033], [8.034, 8.887, 12.541], [2.26, 10.498, 5.508], [3.187, 1.491, 10.46], [4.19, 7.248, 8.304], [8.236, 1.189, 9.21], [9.948, 6.637, 5.74], [6.011, 10.142, 7.674], [7.526, 5.428, 6.046], [3.876, 7.337, 9.888], [5.747, 3.474, 6.448], [5.101, 9.668, 13.168], [4.978, 2.168, 6.988], [8.929, 6.293, 12.746], [10.182, 4.032, 12.059], [4.911, 2.234, 8.631], [9.001, 5.64, 6.595], [2.234, 8.575, 12.778], [5.216, 6.1, 6.408], [1.629, 1.094, 7.932], [0.091, 2.447, 11.972], [0.963, 3.523, 8.095], [3.027, 5.038, 17.312], [9.404, 7.134, 9.36], [5.39, 0.704, 12.584], [3.025, 2.254, 11.92], [8.534, 7.662, 13.53], [4.149, 5.97, 10.701], [5.219, 5.336, 13.135], [1.567, 2.085, 12.593], [6.573, 4.87, 8.501], [2.074, 9.091, 7.586], [6.583, 1.308, 13.402], [5.587, 0.764, 10.955], [10.392, 9.309, 11.572], [4.017, 1.495, 12.943], [8.758, 9.303, 11.136], [6.244, 4.941, 6.894], [4.938, 7.596, 6.936], [1.471, 7.997, 8.581], [6.199, 8.6, 7.208], [1.042, 6.544, 6.057], [1.518, 5.007, 5.773], [0.704, 3.779, 6.493], [9.83, 9.03, 20.534], [2.823, 9.841, 15.461], [6.367, 6.57, 22.91], [9.867, 4.048, 22.72], [6.343, 3.62, 20.656], [8.117, 5.455, 23.202], [8.113, 9.334, 24.656], [8.055, 10.476, 20.977], [6.367, 4.046, 22.718], [8.198, 5.194, 21.069], [2.867, 6.57, 22.911], [4.704, 7.892, 20.824], [4.616, 5.456, 23.202], [1.115, 0.208, 23.188], [8.12, 6.895, 24.722], [8.171, 2.661, 20.806], [9.866, 1.327, 22.902], [9.977, 2.376, 19.092], [6.348, 7.581, 18.91], [2.788, 2.301, 19.183], [6.322, 2.08, 19.217], [4.614, 9.335, 24.659], [4.617, 6.895, 24.725], [9.749, 5.033, 18.966], [6.364, 9.298, 22.706], [4.615, 4.081, 24.671], [9.867, 6.573, 22.9], [4.614, 1.64, 24.716], [9.867, 9.301, 22.704], [6.367, 8.045, 24.292], [4.703, 6.356, 19.431], [4.786, 10.419, 20.904], [2.867, 9.296, 22.705], [8.062, 6.316, 19.359], [9.911, 3.775, 20.598], [1.105, 2.63, 20.939], [8.192, 2.56, 17.138], [1.115, 5.456, 23.2], [9.867, 8.043, 24.287], [1.117, 4.082, 24.672], [1.116, 1.639, 24.718], [1.146, 5.198, 20.865], [2.867, 8.044, 24.293], [2.866, 1.322, 22.9], [2.949, 3.68, 16.436], [4.455, 1.221, 19.312], [9.866, 2.789, 24.3], [6.366, 2.788, 24.298], [4.321, 1.282, 17.222], [1.099, 1.139, 19.359], [8.115, 4.081, 24.674], [9.773, 7.559, 18.945], [2.865, 4.046, 22.717], [8.084, 7.881, 20.785], [1.341, 1.296, 17.204], [4.615, 0.206, 23.186], [1.112, 6.894, 24.722], [6.366, 1.323, 22.904], [8.246, 1.302, 19.266], [2.839, 3.723, 20.654], [8.116, 1.639, 24.72], [2.856, 8.909, 20.579], [1.09, 10.407, 21.042], [4.557, 2.631, 20.894], [2.865, 10.236, 19.105], [1.115, 9.334, 24.658], [0.965, 6.454, 19.197], [8.116, 0.209, 23.187], [6.919, 10.12, 18.646], [2.888, 7.372, 19.162], [6.418, 9.029, 20.542], [2.866, 2.788, 24.296], [10.017, 8.264, 14.123], [7.973, 0.009, 15.974], [7.306, 9.126, 17.013], [2.831, 1.698, 16.158], [4.439, 5.853, 17.008], [3.725, 8.533, 16.403], [7.445, 7.354, 14.65], [4.185, 8.082, 12.766], [1.643, 5.885, 17.308], [4.266, 7.512, 14.867], [7.714, 4.063, 15.049], [0.666, 9.565, 13.289], [8.857, 4.269, 16.649], [1.043, 7.914, 20.717], [5.503, 9.352, 16.381], [6.344, 5.035, 19.28], [9.595, 1.641, 12.959], [8.107, 1.787, 14.667], [6.035, 5.758, 15.185], [9.844, 10.374, 19.037], [7.72, 5.695, 17.179], [4.528, 5.193, 21.105], [3.244, 4.798, 18.94]]}, "structure_after_r2SCAN": {"cell_angstrom": [10.5, 10.5, 30.0], "elements": "O O Si O Si O O O O O Si Si O O O O O O O Si O O Si O O O O O Si O O O O Si O Si O Si O O Si O O O Si O O O Si O Si Si Si Si Si O O O O O O O O O Si Si Si Si O Si O Si Hf O O O Hf Hf O O O O O O Hf Hf O O O O O O O O O O O O O O O Hf Hf O O Hf Hf O O Hf Hf O O O Hf O O Hf Hf Hf O Hf O O O O O Hf O O Hf Hf O Hf O O O O Hf Hf O O Hf Hf O O Te Te O Te O Te O O O Te Te O O O O Dy Dy O O O O", "tags": "00010011011110000011101100110101000001010110010010111111110011111000000011221221212122212111122122222211211112222122112211212112221121111212111211111111111111111111111", "positions_angstrom": [[3.497, 2.172, 6.373], [4.709, 10.22, 8.7], [0.591, 2.062, 8.735], [7.515, 2.571, 9.534], [2.102, 1.363, 6.383], [1.678, 7.81, 5.275], [0.496, 2.144, 10.354], [3.343, 3.873, 11.821], [9.574, 1.588, 8.391], [8.578, 0.289, 10.536], [6.94, 4.035, 9.855], [9.374, 5.282, 11.498], [5.671, 3.865, 10.814], [1.025, 2.388, 5.718], [9.637, 4.157, 6.466], [4.038, 8.484, 5.927], [7.383, 0.137, 8.342], [5.687, 0.768, 6.533], [4.554, 8.546, 10.766], [4.672, 4.8, 11.681], [10.178, 6.129, 10.381], [10.448, 8.305, 9.008], [4.586, 1.029, 9.69], [8.03, 4.829, 10.733], [1.365, 6.654, 7.656], [8.922, 6.267, 8.087], [8.35, 8.08, 10.157], [2.294, 7.696, 9.911], [2.509, 8.99, 6.033], [8.175, 8.94, 12.528], [2.26, 10.498, 5.508], [3.21, 1.478, 10.445], [4.19, 7.248, 8.304], [8.236, 1.189, 9.21], [9.948, 6.637, 5.74], [6.011, 10.142, 7.674], [7.526, 5.428, 6.046], [3.88, 7.368, 9.882], [5.747, 3.474, 6.448], [5.144, 9.714, 13.074], [4.978, 2.168, 6.988], [8.986, 6.301, 12.694], [10.248, 4.039, 12.03], [4.911, 2.234, 8.631], [9.001, 5.64, 6.595], [2.331, 8.487, 12.742], [5.216, 6.1, 6.408], [1.629, 1.094, 7.932], [0.175, 2.462, 11.938], [0.963, 3.523, 8.095], [3.302, 5.147, 16.886], [9.413, 7.129, 9.357], [5.469, 0.735, 12.518], [3.085, 2.289, 11.876], [8.673, 7.69, 13.467], [4.204, 6.006, 10.681], [5.3, 5.303, 13.067], [1.643, 2.118, 12.57], [6.573, 4.87, 8.501], [2.074, 9.091, 7.586], [6.671, 1.345, 13.306], [5.651, 0.784, 10.893], [10.505, 9.313, 11.518], [4.124, 1.572, 12.871], [8.869, 9.322, 11.108], [6.244, 4.941, 6.894], [4.938, 7.596, 6.936], [1.471, 7.997, 8.581], [6.199, 8.6, 7.208], [1.042, 6.544, 6.057], [1.518, 5.007, 5.773], [0.704, 3.779, 6.493], [10.183, 9.071, 20.072], [3.062, 9.976, 15.209], [6.732, 6.615, 22.438], [10.232, 4.092, 22.248], [6.686, 3.658, 20.193], [8.482, 5.5, 22.73], [8.477, 9.379, 24.184], [8.425, 10.521, 20.524], [6.732, 4.091, 22.246], [8.576, 5.236, 20.595], [3.231, 6.615, 22.44], [5.054, 7.926, 20.387], [4.981, 5.501, 22.73], [1.48, 0.252, 22.716], [8.485, 6.94, 24.25], [8.515, 2.704, 20.345], [10.231, 1.372, 22.43], [10.331, 2.412, 18.656], [6.673, 7.623, 18.465], [3.145, 2.338, 18.734], [6.674, 2.148, 18.733], [4.979, 9.38, 24.188], [4.981, 6.939, 24.253], [10.095, 5.046, 18.457], [6.728, 9.343, 22.235], [4.98, 4.126, 24.199], [10.232, 6.618, 22.428], [4.979, 1.684, 24.245], [10.232, 9.346, 22.233], [6.732, 8.09, 23.821], [5.037, 6.392, 18.993], [5.114, 10.462, 20.438], [3.231, 9.341, 22.234], [8.416, 6.37, 18.916], [10.26, 3.813, 20.144], [1.452, 2.663, 20.49], [8.566, 2.684, 16.799], [1.48, 5.5, 22.729], [10.232, 8.088, 23.815], [1.482, 4.126, 24.201], [1.481, 1.684, 24.247], [1.464, 5.238, 20.426], [3.231, 8.089, 23.821], [3.23, 1.367, 22.429], [3.223, 3.812, 15.989], [4.822, 1.278, 18.84], [10.231, 2.834, 23.828], [6.731, 2.833, 23.827], [4.64, 1.459, 16.743], [1.443, 1.198, 18.89], [8.48, 4.126, 24.203], [10.131, 7.59, 18.51], [3.229, 4.091, 22.245], [8.429, 7.93, 20.323], [1.643, 1.439, 16.778], [4.979, 0.251, 22.714], [1.476, 6.939, 24.25], [6.731, 1.367, 22.432], [8.593, 1.35, 18.815], [3.174, 3.747, 20.206], [8.481, 1.684, 24.249], [3.219, 8.979, 20.117], [1.495, 10.442, 20.549], [4.91, 2.663, 20.42], [3.274, 10.251, 18.565], [1.48, 9.379, 24.187], [1.342, 6.504, 18.77], [8.481, 0.254, 22.715], [7.213, 10.164, 18.261], [3.242, 7.444, 18.732], [6.757, 9.07, 20.113], [3.231, 2.833, 23.824], [10.179, 8.203, 14.039], [8.311, 0.058, 15.729], [7.582, 9.139, 16.659], [3.117, 1.833, 15.724], [4.781, 5.882, 16.716], [3.992, 8.761, 16.226], [7.553, 7.434, 14.563], [4.301, 8.088, 12.73], [1.976, 6.07, 16.809], [4.391, 7.62, 14.727], [7.966, 4.137, 14.767], [0.81, 9.514, 13.23], [9.246, 4.372, 16.268], [1.403, 7.962, 20.262], [5.798, 9.481, 16.05], [6.687, 5.079, 18.83], [9.694, 1.608, 12.866], [8.255, 1.856, 14.505], [6.289, 5.706, 15.009], [10.193, 10.408, 18.575], [8.108, 5.778, 16.804], [4.873, 5.208, 20.63], [3.414, 4.898, 18.52]]}, "notes_on_the_results": {"known_limit": "Where our DFT code holds a lanthanide's 4f shell in the core, it uses pslibrary's PAW files with an added f projector. That projector was set by agreement with VASP, so a repeat in VASP isn't wholly independent. "}, "run_times": ["melt and quench of 2 cells with the learned potential PET-MAD, 64 runs (167 atoms): 2,079 to 9,464 s each on 4 vCPUs (AMD EPYC, Intel Xeon).", "r²SCAN relaxation in our DFT code, 127 runs (167 atoms): 166 to 764 s each on 16 vCPUs (AMD EPYC, Intel Xeon).", "HSE06 single point in our DFT code, 4 runs (167 atoms): 463 to 773 s each on 16 vCPUs (AMD EPYC)."]}